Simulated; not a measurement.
{"formula": "AlAs", "space_group": "F-43m", "property": "point defect", "of": {"defect": "interstitial Al"}, "method": {"name": "DD-RSH-CAM supercell at one k-point, with the atoms relaxed from where r²SCAN left them after a search in PBEsol, and corrected for its size, with r²SCAN's changes of energy in a larger supercell of 128 atoms", "program": "VASP 6.6.1, with our DFT code for the band gap and the permittivities, and pydefect 0.10.1 for the correction", "known_error": "This sort of defect wasn't checked systematically, but donors' levels deeper than 0.1 eV were 0.4 eV from measured ones on average, and anion vacancies' 0.2 eV; those tests had no larger supercell and no relaxation in the hybrid."}, "notes": ["VASP then relaxed the perfect cell and five of the defect's structures in DD-RSH-CAM, on the same lattice. The perfect cell's atoms hardly moved. The valence-band top is the perfect cell's highest level, moved by r²SCAN's step from its k-point to the true top, and the gap of 2.2 eV is DD-RSH-CAM's by our DFT code. DD-RSH-CAM's share of exact exchange falls from 100% at short range to 12% at long range, which is the inverse of the crystal's electronic permittivity, and is half way between at 0.4 Å.", "Each charge's spin was chosen in PBEsol, at a k-point that splits degenerate levels, so a higher one may be the true one. Only the nearest neighbours are listed, so longer bonds may be left out.", "The remaining notes are on the crystal's structure and ground state.", "The gap in r²SCAN is typically 20 to 30% too narrow, by our tests."], "caution": "Some of these results are doubtful; see the notes after them.", "values": {"host_band_gap_eV": 2.25, "stable_charges": null, "transition_levels": [{"charges": "+3/+1", "above_valence_band_eV": 0.99, "below_conduction_band_eV": 1.26}, {"charges": "+1/0", "above_valence_band_eV": null, "below_conduction_band_eV": null}]}, "structure": {"cell": {"a": 5.678}, "sites": [["Al", "4a", 0, 0, 0], ["As", "4c", 0.25, 0.25, 0.25]], "relaxed_in": "r²SCAN", "starting_structure": "a measured one from the Crystallography Open Database"}, "ground_state": {"method": "r²SCAN", "program": "our DFT code", "energy_above_hull_meV_per_atom": 0, "magnetic_order": "none"}, "notes_on_the_results": {"notes": ["Charges from +3 to −1 were calculated, in a supercell of 54 atoms whose images lie 12.0 Å apart. There, at one mean-value k-point, away from Γ, VASP relaxed 13 defect structures with PBEsol, and then, with r²SCAN, the best at each charge that the defect held. A relaxation stops, often at its first step in the second functional, once it is predicted to gain under 4 meV more in the first or 8 meV in the second, and that gain is counted. One that runs out of steps may have up to 50 meV left. The size correction (after Kumagai and Oba) uses a static permittivity of 10.2.", "With r²SCAN, VASP also relaxed the states that are stable or nearly so in a larger supercell, of 128 atoms whose images lie 16.1 Å apart, and corrected them likewise. That changed their energies by −0.13 eV at +3, +0.06 eV at +2 and −0.03 eV at +1. DD-RSH-CAM wasn't run in that cell, and its energies at those charges are given the same changes.", "Not every state passed its checks in the larger supercell: at a charge of 0, a carrier that was held in the first cell didn't stay localised there. So that cell gives no settled energy at a charge of 0. Any figure for that charge is only rough, and takes its change from the nearest states that passed, as −0.03 eV at 0. That leaves the list of stable charges and the level (+1/0) unsettled.", "As the Fermi level rises through the gap, the defect's charge seems to go from +3 to +1, then 0. (+3/+1) lies 0.99 eV above the valence-band top and 1.26 eV below the conduction-band bottom. It takes more than one electron at once, but there the charge +2 lies 0.02 eV higher, so near that a negative U isn't shown. (+1/0) isn't settled, and came out shallow: a hydrogen-like model with a calculated band mass of 0.33 free-electron masses binds it by roughly 0.043 eV. It isn't known whether the defect can turn negative.", "Counting from the valence-band top, the study from r²SCAN's energies, in HSE06's gap of 2.1 eV, has (+3/+1) at 0.86 eV; (+1/0) shallow, about 0.043 eV from the conduction-band bottom by a hydrogen-like model. That puts (+3/+1) 1.23 eV below HSE06's conduction-band bottom. Not all of that study's levels are settled.", "At a charge of +3, it has 4 As at 2.46 Å and 6 Al at 2.99 Å. At a charge of +1, it has 4 Al at 2.63 Å and 6 As at 2.80 to 2.90 Å.", "The defect's own relaxation in DD-RSH-CAM gained 0.01 eV at +3, 0.00 eV at +2, 0.01 eV at +1, 0.01 eV at 0 and 0.01 eV at −1.", "The following capture's numbers are only for information, and aren't settled, since one of its two states isn't counted as stable. At a charge of +3 the defect can capture an electron from the conduction-band bottom, which frees 1.23 eV. The atoms then move, and give 0.10 eV to phonons, so the emission peaks at 1.13 eV. By the forces that set off that motion, the phonons' mean energy is 35 meV, and so the Huang–Rhys factor is 2.8. That makes the band 0.14 eV wide at half its height in the cold, and 0.18 eV at 300 K. The two states' parabolas cross 3.2 eV up, which is the classical barrier to capture without light. Any error in DD-RSH-CAM's gap passes into these energies. This capture is at the level (+3/+2), 1.01 eV above the valence-band top and 1.23 eV below the conduction-band bottom. That isn't among the levels above, since the state at a charge of +2 seems to miss being stable by 0.02 eV (which isn't settled) where it comes nearest. In that state, with one unpaired electron and 35% of the atoms' spin on one Al, it has 4 As at 2.49 Å and 6 Al at 2.92 to 2.97 Å. Stiff modes rule the phonons' mean energy, so the Huang–Rhys factor is a lower bound. This hybrid's light wasn't checked against measurement."]}, "run_times": {"this_property": ["Our DFT code, r²SCAN DFPT permittivity and Born charges with their ground state (2 atoms, 7×7×7 k-mesh, 7×7×7 k-mesh for the density and further k-points of its own for the field's response): 5 s on 4 vCPUs (Intel Xeon 6975P-C).", "Our DFT code, RPA@r²SCAN dielectric matrix at one q-point with its ground state (2 atoms, 2×2×2 k-mesh, 411 empty bands, 150 eV screening cutoff): 2 s on 4 vCPUs (AMD EPYC).", "Our DFT code, DD-RSH-CAM single point (2 atoms, 6×6×6 k-mesh): 5 s on 16 vCPUs (AMD EPYC).", "Our DFT code, DD-RSH-CAM's screened stand-in single point with band energies (2 atoms, 6×6×6 k-mesh, bands at 1 k-point): 7 s on 16 vCPUs (AMD EPYC).", "Our DFT code, r²SCAN single point (2 atoms, 6×6×6 k-mesh): 4 s on 4 vCPUs (AMD EPYC).", "Our DFT code, HSE06 single point with band energies (2 atoms, 6×6×6 k-mesh, bands at 1 k-point): 5 s on 16 vCPUs (AMD EPYC).", "Our DFT code, r²SCAN single point with band energies (2 atoms, 7×7×7 k-mesh, bands at 4 k-points): 5 s on 4 vCPUs (AMD EPYC).", "Our DFT code, r²SCAN DFPT Γ-point phonons, permittivity and Born charges with their ground state (2 atoms, 7×7×7 k-mesh, 7×7×7 k-mesh for the density and further k-points of its own for the field's response): 6 s on 4 vCPUs (AMD EPYC).", "pydefect, finite-size charge corrections, 25 runs: 2 to 3 s each on 4 vCPUs, summing to 55 s.", "Its runs, timed or not, include those on the perfect crystal, and the semilocal search for the defect's structures."]}}